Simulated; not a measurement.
{"material": "amorphous In₇₈Ge₂₂ oxide", "family": "amorphous oxide semiconductors", "design": {"base": "In", "second": "Ge", "second_percent": 22, "third": null, "third_percent": 0, "fourth": null, "fourth_percent": 0}, "nominal_atomic_percent": {"Ge": 8.43, "In": 29.89, "O": 61.69}, "method": "One cell of this glass, which learned potentials quenched from the melt and DFT then relaxed. One cell's values scatter about the glass's. Springs kept the hot anions from pairing. So fast a quench leaves more disorder than a real glass has, and the composition may really crystallise or unmix. VASP then calculated the cells in r²SCAN+rVV10 at one k-point, without spin. A cell counts as relaxed if no force is over 0.15 eV/Å. A learned potential proposes how the ions follow a strain or a field, and directions in which it slides are pinned. That can leave one cell's modulus a fifth too high. The moduli are Voigt's averages, an upper bound. Neighbours are counted within 1.32 times the cation's usual distance to its three nearest anions, and their means are over the cations. The mean bond length averages each kind of bond's median. The formation energy is from the elements' crystals and molecules, whose runs had their own cutoff and k-meshes, with no correction. The electrons' responses are plain r²SCAN's. ε∞ is from our DFT code, by perturbation theory on a 3×3×3 mesh, with the cells as VASP had relaxed them. The ions' part of κ is VASP's, with Born charges from a finite field at one k-point. The spectrum is VASP's, of independent electrons on a 3×3×3 mesh, with the empty bands raised by HSE06's shift. Tauc's line is fitted where α is 30,000 to 200,000 per cm, and no gap is given where it ends well below the cells' lowest transitions. The index is at 633 nm, from our DFT code's ε∞, with that spectrum's dispersion.", "check_against_measurements": {"summary": "Against measurements on dense films and bulk glasses of oxides and oxynitrides, this method's mean error, and its root-mean-square error in a change, were: density 1% low and 5% (45 cases); Young's modulus 18% low and 21% (29 cases); index 1% high and 3% (34 cases); dielectric constant κ 3% low and 37% (76 cases); Tauc gap 13% low and 23% (31 cases, and 1 with no value). Over amorphous materials of all sorts, they were 1% high and 2% for 50 bond lengths, and 1% high and 13% for 53 coordination numbers. No formation energy or thermal conductivity was compared. Those cases had ε∞ from VASP's finite field at one k-point, so the index and κ with our DFT code's ε∞ haven't been compared with measurements.", "properties": {"density": {"bar": "met", "least_change_taken_as_resolved": "12%"}, "Young's modulus": {"bar": "missed, with an error in a change of 21% (23% among films), against a bar of 11% and 64% for predicting no change", "least_change_taken_as_resolved": "26%"}, "refractive index": {"bar": "missed, with an error in a change of 4.1% among films, against a bar of 3.5% and 19% for predicting no change", "least_change_taken_as_resolved": "7%"}, "dielectric constant κ": {"bar": "missed, with an error in a change of 37% (45% among films), against a bar of 15% and 90% for predicting no change", "least_change_taken_as_resolved": "57%"}, "mean bond length": {"bar": "missed, with an error in a change of 2.7% among films, against a bar of 2% and 22% for predicting no change", "least_change_taken_as_resolved": "4%"}, "mean coordination number": {"bar": "missed, with an error in a change of 13% (15% among films), against a bar of 10% and 69% for predicting no change", "least_change_taken_as_resolved": "17%"}}}, "atoms_in_the_cell": {"Ge": 8, "In": 30, "O": 61}, "density_g_per_cm3": 6.533, "youngs_modulus_gpa": 103.838, "mean_coordination": 5.658, "mean_bond_length_angstrom": 2.111, "formation_energy_ev_per_atom": -1.801, "static_dielectric_constant": 16.338, "refractive_index": 2.113, "bulk_modulus_gpa": 105.491, "shear_modulus_gpa": 38.863, "electronic_dielectric_constant": 4.242, "hse06_gap_between_levels_at_gamma_ev": 2.332, "failures": [], "structure_from_the_learned_potential": {"cubic_cell_side_angstrom": 10.875, "positions_angstrom": {"Ge": [[7.917, 4.913, 2.294], [6.915, 6.605, 7.954], [1.352, 3.783, 7.154], [8.472, 1.754, 3.293], [3.189, 1.243, 1.528], [7.203, 10.327, 8.133], [10.073, 3.186, 8.937], [1.657, 7.069, 4.253]], "In": [[2.296, 8.429, 8.515], [4.251, 2.123, 6.228], [8.686, 1.496, 6.404], [4.868, 9.036, 6.71], [0.38, 3.35, 1.258], [8.527, 0.939, 10.8], [1.151, 0.524, 7.076], [2.856, 8.48, 0.972], [0.945, 0.323, 10.333], [8.615, 9.871, 2.29], [10.411, 9.563, 5.041], [10.092, 8.67, 9.592], [2.993, 10.145, 4.153], [5.809, 2.842, 1.382], [4.0, 0.266, 9.208], [6.259, 10.641, 4.275], [4.987, 7.361, 3.208], [1.248, 5.928, 10.238], [3.231, 3.211, 9.617], [7.748, 7.316, 4.765], [10.368, 4.386, 4.265], [6.544, 3.036, 8.758], [4.815, 5.974, 0.142], [10.257, 7.178, 1.812], [10.271, 6.596, 6.776], [6.784, 4.302, 5.287], [3.192, 4.259, 3.399], [6.747, 8.639, 10.671], [8.555, 5.712, 10.257], [4.149, 5.64, 6.442]], "O": [[4.207, 5.64, 2.169], [8.699, 5.378, 5.359], [7.122, 5.076, 0.749], [3.977, 2.538, 2.444], [10.359, 5.295, 0.43], [6.362, 6.813, 9.638], [7.287, 10.308, 0.809], [9.378, 1.097, 1.961], [10.462, 2.478, 7.384], [5.061, 7.967, 1.095], [10.0, 10.854, 6.622], [3.413, 10.495, 2.137], [2.046, 1.508, 8.971], [9.2, 8.134, 5.918], [0.994, 7.872, 5.64], [9.106, 2.667, 4.672], [4.527, 3.895, 5.209], [9.27, 3.747, 2.379], [4.153, 1.505, 0.074], [0.534, 4.906, 6.073], [10.319, 2.237, 10.387], [2.725, 9.835, 10.287], [4.459, 0.694, 4.819], [2.055, 2.374, 6.317], [2.074, 4.171, 0.2], [0.702, 9.874, 8.57], [2.902, 4.456, 7.787], [2.916, 5.938, 4.706], [8.146, 9.095, 8.889], [1.488, 1.434, 1.193], [8.505, 3.921, 9.029], [5.896, 6.258, 4.768], [5.034, 4.056, 10.274], [6.994, 8.818, 3.416], [1.31, 10.694, 5.061], [7.932, 1.013, 8.552], [3.1, 6.976, 10.187], [0.84, 7.828, 0.465], [10.035, 10.331, 10.867], [6.659, 4.066, 3.143], [4.7, 2.072, 8.255], [6.909, 2.633, 6.545], [6.095, 5.103, 7.438], [1.183, 3.611, 3.197], [10.199, 8.904, 3.048], [3.254, 10.208, 7.427], [4.654, 8.952, 4.62], [5.707, 9.894, 9.059], [0.47, 7.166, 8.595], [6.527, 10.514, 6.522], [6.597, 7.842, 6.817], [0.536, 4.335, 8.743], [0.402, 6.203, 3.392], [6.744, 1.494, 2.902], [8.465, 6.471, 2.819], [3.72, 7.429, 7.355], [7.019, 2.304, 10.722], [2.542, 8.144, 3.118], [8.424, 0.17, 4.293], [8.651, 6.424, 8.246], [8.801, 7.675, 0.197]]}}, "structure_relaxed_by_dft": {"cubic_cell_side_angstrom": 10.833, "positions_angstrom": {"Ge": [[7.848, 4.888, 2.303], [6.891, 6.587, 7.937], [1.34, 3.755, 7.125], [8.474, 1.803, 3.24], [3.182, 1.221, 1.526], [7.189, 10.278, 8.082], [10.027, 3.176, 8.887], [1.651, 7.058, 4.254]], "In": [[2.277, 8.383, 8.466], [4.266, 2.094, 6.193], [8.635, 1.475, 6.352], [4.858, 9.012, 6.672], [0.363, 3.301, 1.262], [8.49, 0.932, 10.738], [1.16, 0.519, 7.041], [2.846, 8.445, 0.963], [0.929, 0.298, 10.296], [8.619, 9.845, 2.25], [10.362, 9.557, 5.013], [10.047, 8.61, 9.564], [2.977, 10.102, 4.142], [5.768, 2.841, 1.356], [3.979, 0.261, 9.16], [6.255, 10.612, 4.21], [4.934, 7.304, 3.209], [1.244, 5.885, 10.203], [3.21, 3.194, 9.581], [7.713, 7.31, 4.758], [10.325, 4.379, 4.273], [6.505, 3.028, 8.726], [4.788, 5.945, 0.143], [10.218, 7.14, 1.812], [10.23, 6.573, 6.757], [6.759, 4.292, 5.287], [3.168, 4.232, 3.401], [6.702, 8.613, 10.647], [8.517, 5.675, 10.236], [4.127, 5.61, 6.433]], "O": [[4.172, 5.597, 2.153], [8.679, 5.369, 5.391], [7.057, 5.069, 0.757], [3.954, 2.525, 2.441], [10.309, 5.247, 0.462], [6.319, 6.797, 9.611], [7.234, 10.291, 0.806], [9.395, 1.091, 1.933], [10.446, 2.505, 7.318], [5.035, 7.931, 1.104], [9.961, 10.815, 6.623], [3.423, 10.427, 2.121], [2.02, 1.499, 8.941], [9.179, 8.12, 5.891], [1.016, 7.878, 5.65], [9.065, 2.689, 4.672], [4.501, 3.881, 5.196], [9.17, 3.667, 2.361], [4.147, 1.49, 0.071], [0.577, 4.917, 6.038], [10.28, 2.209, 10.327], [2.72, 9.785, 10.229], [4.459, 0.689, 4.76], [2.077, 2.357, 6.289], [2.059, 4.134, 0.224], [0.687, 9.822, 8.534], [2.885, 4.448, 7.781], [2.945, 5.951, 4.676], [8.114, 9.053, 8.874], [1.474, 1.399, 1.199], [8.457, 3.912, 8.975], [5.879, 6.243, 4.766], [5.012, 4.037, 10.226], [7.0, 8.795, 3.377], [1.286, 10.708, 4.999], [7.912, 1.011, 8.514], [3.087, 6.94, 10.136], [0.835, 7.786, 0.458], [9.981, 10.258, 0.018], [6.587, 4.061, 3.161], [4.678, 2.055, 8.223], [6.855, 2.604, 6.517], [6.075, 5.077, 7.429], [1.158, 3.569, 3.201], [10.201, 8.876, 3.025], [3.233, 10.193, 7.353], [4.638, 8.904, 4.592], [5.676, 9.842, 8.991], [0.468, 7.119, 8.564], [6.529, 10.481, 6.462], [6.589, 7.832, 6.799], [0.516, 4.341, 8.715], [0.395, 6.175, 3.401], [6.743, 1.511, 2.852], [8.449, 6.421, 2.843], [3.719, 7.408, 7.329], [7.005, 2.312, 10.677], [2.515, 8.122, 3.094], [8.421, 0.203, 4.27], [8.63, 6.419, 8.243], [8.745, 7.638, 0.233]]}}, "run_times": ["r²SCAN response to a field in our DFT code, 4 runs (99 to 102 atoms): 27 to 30 s each on one H100."]}